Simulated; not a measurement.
{"formula": "Cu2CdGeSe4", "space_group": "I-42m", "property": "point defect", "of": {"defect": "Cu on Cd's site"}, "method": {"name": "DD-RSH-CAM supercell at one k-point, with the atoms held where r²SCAN left them after a search in PBEsol, and corrected for its size", "program": "VASP 6.6.1, with our DFT code for the band gap and the permittivities, and pydefect 0.10.1 for the correction", "known_error": "This sort of defect wasn't checked systematically, but donors' levels deeper than 0.1 eV were 0.4 eV from measured ones on average, and anion vacancies' 0.2 eV."}, "notes": ["Those differ slightly, which adds to the error of any difference between the runs, and can by itself fail a check.", "Charges from +1 to −3 were calculated, in a supercell of 48 atoms whose images lie 10.7 Å apart. There, at one mean-value k-point, away from Γ, VASP relaxed 14 defect structures with PBEsol, and then, with r²SCAN, the best at each charge that the defect held. A relaxation stops, often at its first step in the second functional, once it is predicted to gain under 4 meV more in the first or 8 meV in the second, and that gain is counted. One that runs out of steps may have up to 50 meV left. The size correction (after Kumagai and Oba) uses a static permittivity of 13.2 to 13.5 by axis, from our DFT code's perturbation theory with r²SCAN. That functional gives this crystal a direct gap of only 0.16 eV, so the permittivity is a rough one, from a coarse k-mesh that avoids the points of high symmetry.", "VASP then ran DD-RSH-CAM on two of the defect's structures and on the perfect cell, with the atoms held. Those are the states that were stable in r²SCAN or might become so, with any other spin that lay lowest in PBEsol but that neither of the two could hold, and the hybrid hasn't tested any other charge. The valence-band top is the perfect cell's highest level, moved by r²SCAN's step from its k-point to the true top, and the gap of 1.2 eV is DD-RSH-CAM's by our DFT code. DD-RSH-CAM's share of exact exchange falls from 100% at short range to 8% at long range, which is the inverse of the crystal's electronic permittivity, and is half way between at 0.4 Å. In our tests DD-RSH-CAM gives Cu₂O its measured gap, but makes those of CuCl, CuBr and CuI 0.5 to 0.8 eV too wide.", "Where Cu has a partly filled d or f shell, its levels are less sure, since its structures and spins come from semilocal functionals, and a hybrid too can misplace such a shell.", "Only the nearest neighbours are listed, so longer bonds may be left out.", "The remaining notes are on the crystal's structure and ground state.", "r²SCAN puts Cu's and Ag's filled d levels too high, so such a compound's gap is typically 0.6 to 1.1 eV too narrow, and can close."], "caution": "Some of these results are doubtful; see the notes after them.", "values": {"host_band_gap_eV": 1.21, "stable_charges": [0, -1], "transition_levels": [{"charges": "0/-1", "above_valence_band_eV": null, "below_conduction_band_eV": null}]}, "structure": {"cell": {"a": 5.773, "c": 11.081}, "sites": [["Cu", "4d", 0, 0.5, 0.25], ["Cd", "2a", 0, 0, 0], ["Ge", "2b", 0, 0, 0.5], ["Se", "8i", 0.2307, 0.2307, 0.3648]], "relaxed_in": "r²SCAN", "starting_structure": "a calculated one from the Materials Project"}, "ground_state": {"method": "r²SCAN", "program": "our DFT code", "energy_above_hull_meV_per_atom": 3, "magnetic_order": "none"}, "notes_on_the_results": {"notes": ["A carrier is widely spread in the hybrid. In so small a cell its exchange with itself and the size correction then make its level too deep, so that isn't settled. In our tests such acceptors came out 0.15 to 0.35 eV deeper than measured.", "As the Fermi level rises through the gap, the defect's charge goes from 0 to −1. (0/−1) isn't settled, and came out 0.28 eV above the valence-band top and 0.93 eV below the conduction-band bottom. No positive state was found to be stable in the gap.", "Counting from the valence-band top, the study from r²SCAN's energies, in HSE06's gap of 0.8 eV, has (0/−1) shallow, about 0.05 eV from the valence-band top by a hydrogen-like model.", "At a charge of −1, it has 4 Se at 2.45 Å, where Cd had 4 Se at 2.66 Å. At a charge of 0, with one unpaired electron, it has 4 Se at 2.43 to 2.46 Å, where Cd had 4 Se at 2.66 Å.", "At a charge of 0 a carrier has a wide orbital, which in so small a cell gains up to 0.14 eV too much by exchange with itself, so it may be bound that much less.", "The remaining notes are on the crystal's structure and ground state.", "An estimate puts this formula's other structure higher. It rests on a stored DFT result in our DFT code's r²SCAN+rVV10, shifted by a fit to the scale of our DFT code's r²SCAN. Only the shift depends on a structure that a learned potential relaxed."]}, "run_times": {"this_property": ["Our DFT code, r²SCAN DFPT permittivity and Born charges with their ground state (8 atoms, 200 k-points, 10×10×10 k-mesh for the density and further k-points of its own for the field's response): 74 s on 16 vCPUs (AMD EPYC).", "Our DFT code, RPA@r²SCAN dielectric matrix at one q-point with its ground state (8 atoms, 4 k-points, 770 empty bands, 150 eV screening cutoff): 24 s on 16 vCPUs (AMD EPYC).", "Our DFT code, DD-RSH-CAM single point (8 atoms, 75 k-points): 71 s on 16 vCPUs (AMD EPYC).", "Our DFT code, DD-RSH-CAM's screened stand-in single point with band energies (8 atoms, 75 k-points, bands at 1 k-point): 77 s on 16 vCPUs (AMD EPYC).", "Our DFT code, r²SCAN single point (8 atoms, 75 k-points): 8 s on 4 vCPUs (AMD EPYC).", "Our DFT code, HSE06 single point with band energies, 2 runs (8 atoms, 75 k-points): 41 s (bands at 1 k-point) and 57 s (bands at 3 k-points) on 16 vCPUs (AMD EPYC).", "Our DFT code, HSE06 single point (8 atoms, 75 k-points): 34 s on 16 vCPUs (AMD EPYC).", "Our DFT code, r²SCAN single point with band energies (8 atoms, 5×5×5 k-mesh, bands at 4 k-points): 15 s on 4 vCPUs (AMD EPYC).", "Our DFT code, r²SCAN DFPT permittivity and Born charges with their ground state (8 atoms, 75 k-points): 18 min on 4 vCPUs (AMD EPYC).", "Our DFT code, r²SCAN DFPT Γ-point phonons with their ground state (8 atoms, 75 k-points): 13 min on 16 vCPUs (AMD EPYC).", "pydefect, finite-size charge corrections, 14 runs: 2 to 3 s each on 4 vCPUs (AMD EPYC), summing to 36 s.", "Its runs, timed or not, include those on the perfect crystal, and the semilocal search for the defect's structures."]}}